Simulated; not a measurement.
{"material": "ErSi on 6H-SiC(0001)", "family": "contacts to silicon carbide", "design": {"semiconductor": "6H-SiC", "face": "(0001)", "contact": "ErSi"}, "name": "ErSi on 6H-SiC(0001)", "semiconductor": "6H-SiC", "semiconductor_face": "(0001)", "contact": "ErSi", "contact_structure": "CrB type", "contact_space_group": "Cmcm", "spin": "none, so any magnetic order is left out", "terminating_element": null, "segregated_element": null, "method": "Periodic cells of alternating semiconductor and contact, each with two interfaces and its own orientation of the contact, which takes the strain. The learned potential PET-MAD chose each cell's endings and arrangement. Our DFT code then relaxed all but the semiconductor's middle in r²SCAN (PAW, 480 eV). A barrier joins r²SCAN's Fermi level to the bulk's HSE06 band edges through the electrostatic potential in that middle, with spin–orbit coupling in the valence edge. It is the named face's, and the interface energy is the mean of that face's and the opposite one's. The interface energy is against the bulk semiconductor and the strained contact, whose strain energy is the learned potential's, at the chemical potentials given, which are in the middle of any range that is left free, and against the pure element for any added atoms. That with no reservoir has each cell at the potentials that favour it least, of those that the two crystals allow. A relaxation has settled once its forces are under 0.12 eV/Å and the next step promises under 0.03 eV, or once they are under 0.35 eV/Å and two steps have gained under 0.03 eV.", "check_against_measurements": {"summary": "This method failed its comparison with measurements on such contacts. Against 8 published barriers of cleanly laid or reacted contacts on bare 6H-SiC, it was 0.39 eV off (root mean square), and 0.18 eV too high on average. Seven more, on oxygen-covered 3C-SiC, were 0.71 eV too low. Over all 15, the difference between two contacts was 0.51 eV off, which is worse than the 0.41 eV of predicting none, and had the right sign in only 12 of 23 pairs that differ by 0.2 eV or more. Most compounds, and interface energies, are unchecked. The calculated gaps are 0.11 to 0.14 eV under the measured ones in Hara's thesis (Kyoto University). So these values are this method's, and aren't known to be a real contact's.", "properties": {}}, "known_limit": "Where our DFT code holds a lanthanide's 4f shell in the core, it uses pslibrary's PAW files with an added f projector. That projector was set by agreement with VASP, so a repeat in VASP isn't wholly independent.", "notes": ["with one cell, the barrier is that of the arrangement found, and another search could give a different one", "on this polar face the barrier is rough, as the potential's slope in the semiconductor's middle is followed in a straight line to the face", "the 4f electrons of Er are held in the core, as for a trivalent atom", "every interface is clean and at 0 K; the search lets the outer 3 to 4 Å of each crystal mix, which for a reactive metal can take up most or all of the contact, as that may be only 11 Å thick", "the search is short and can miss the lowest arrangement, and the barriers have no image lowering or band bending", "the k-mesh is shifted to leave out the zone's centre, so states at a band's very edge aren't sampled; a negative barrier means that the Fermi level lies in the band, and its size is rough", "VASP supplied the band edges' small steps from the k-mesh to the true extrema, and the spin–orbit shift", "the learned potential was given Y in place of Er", "the search could add or remove outer atoms, so the element that meets the contact needn't be the one that usually ends this face"], "electron_barrier_eV": 0.86, "hole_barrier_eV": 2.05, "hse06_band_gap_eV": 2.91, "interface_energy_J_per_m2": 2.02, "interface_energy_with_no_reservoir_J_per_m2": 2.2, "values_are": "means over the cells", "cells_without_a_result": 0, "barrier_standard_error_eV": 0.27, "barrier_standard_error_is": "from the 0.27 eV by which such a contact's cells usually scatter", "chemical_potentials_against_the_elements_eV": {"Si": -0.36, "C": -0.36, "Er": -1.45}, "cells": [{"contact_face": "(001)", "contact_strains_percent": [2.5, -2.8], "area_angstrom2": 65.6, "formula": "C72Er24Si100", "electron_barrier_eV": 0.86, "hole_barrier_eV": 2.05, "interface_energy_J_per_m2": 2.02, "rough_electron_barrier_at_the_opposite_face_eV": 1.85, "k_mesh": [4, 4, 1], "largest_force_eV_per_angstrom": 0.078, "relaxation_settled": true, "thickest_mixed_layer_angstrom": 0.0, "contact_atoms": 48, "contact_atoms_over_3.6_angstrom_from_the_semiconductors": 32, "structure_from_the_learned_potential": {"lattice_angstrom": [[-1.538, 7.993, 0.0], [-7.692, -2.664, 0.0], [-1.481, -0.91, 39.824]], "species": ["Si", "Si", "Er", "Er", "Si", "Er", "Si", "Er", "Er", "Er", "Si", "Si", "Si", "Si", "C", "C", "C", "C", "C", "C", "C", "C", "Si", "Si", "Si", "Si", "Si", "Si", "Si", "Si", "C", "C", "C", "C", "C", "C", "C", "C", "Si", "Si", "Si", "Si", "Si", "Si", "Si", "Si", "C", "C", "C", "C", "C", "C", "C", "C", "Si", "Si", "Si", "Si", "Si", "Si", "Si", "Si", "C", "C", "C", "C", "C", "C", "C", "C", "Si", "Si", "Si", "Si", "Si", "Si", "Si", "Si", "C", "C", "C", "C", "C", "C", "C", "C", "Si", "Si", "Si", "Si", "Si", "Si", "Si", "Si", "C", "C", "C", "C", "C", "C", "C", "C", "Si", "Si", "Si", "Si", "Si", "Si", "Si", "Si", "C", "C", "C", "C", "C", "C", "C", "C", "Si", "Si", "Si", "Si", "Si", "Si", "Si", "Si", "C", "C", "C", "C", "C", "C", "C", "C", "Si", "Si", "Si", "Si", "Si", "Si", "Si", "Si", "C", "C", "C", "C", "C", "C", "C", "C", "Si", "Si", "Si", "Si", "Si", "Si", "Si", "Si", "Si", "Si", "Er", "Er", "Si", "Si", "Er", "Si", "Si", "Si", "Er", "Si", "Er", "Er", "Er", "Er", "Er", "Si", "Si", "Si", "Si", "Si", "Si", "Er", "Er", "Er", "Er", "Er", "Er", "Si", "Si", "Si", "Si", "Si", "Si", "Er", "Er", "Er"], "cartesian_positions_angstrom": [[-6.212, -0.605, -14.965], [-4.13, 3.005, -14.962], [-5.175, 5.857, -14.969], [-1.516, 1.541, -14.971], [-2.059, 6.508, -14.935], [-7.129, 2.329, -14.701], [-3.449, 7.313, -13.241], [-4.569, 0.849, -12.837], [-8.254, 5.367, -12.539], [-2.632, 4.448, -12.544], [-5.793, 3.626, -12.357], [-7.583, 0.529, -12.357], [-1.643, 1.394, -12.131], [-5.111, 6.042, -12.128], [-1.527, 6.209, -10.477], [-6.13, 3.562, -10.426], [-7.692, 0.859, -10.427], [-4.603, 0.878, -10.4], [-3.056, 3.57, -10.345], [-6.16, -1.806, -10.346], [-1.539, 0.92, -10.33], [-4.646, 6.198, -10.329], [-6.124, 1.755, -9.838], [-3.05, 7.086, -9.835], [-7.7, 4.415, -9.774], [-1.523, 4.457, -9.775], [-3.12, 1.805, -9.766], [-4.665, -0.869, -9.766], [-4.587, 4.41, -9.734], [-7.654, -0.902, -9.734], [-3.078, 7.104, -7.908], [-6.161, 1.779, -7.901], [-7.69, 4.427, -7.866], [-1.527, 4.445, -7.866], [-4.62, -0.886, -7.856], [-3.082, 1.777, -7.856], [-7.693, -0.883, -7.849], [-4.622, 4.437, -7.848], [-3.077, -0.002, -7.251], [-1.542, 7.986, -7.252], [-3.074, 5.333, -7.252], [-7.686, 2.659, -7.241], [-6.152, 0.008, -7.24], [-6.16, 5.332, -7.239], [-4.623, 2.656, -7.24], [-1.546, 2.666, -7.239], [-6.154, 0.004, -5.34], [-7.69, 2.662, -5.341], [-3.074, -0.003, -5.346], [-4.62, 2.662, -5.34], [-6.157, 5.329, -5.339], [-0.002, -0.002, -5.348], [-1.542, 2.666, -5.34], [-3.077, 5.33, -5.348], [-7.693, -0.888, -4.727], [-1.539, 4.442, -4.725], [-4.614, -0.887, -4.726], [-6.154, 1.776, -4.72], [-7.693, 4.44, -4.725], [-3.078, 7.105, -4.725], [-3.078, 1.774, -4.726], [-4.617, 4.441, -4.727], [-7.692, -0.888, -2.831], [-1.538, 4.441, -2.831], [-4.615, -0.888, -2.831], [-6.153, 1.776, -2.831], [-7.692, 4.441, -2.831], [-3.077, 7.105, -2.831], [-3.077, 1.776, -2.831], [-4.615, 4.441, -2.831], [-1.538, 0.888, -2.204], [-3.077, 3.553, -2.204], [-6.153, -1.776, -2.204], [-7.692, 0.888, -2.204], [-1.538, 6.217, -2.204], [-4.615, 6.217, -2.204], [-4.615, 0.888, -2.204], [-6.153, 3.553, -2.204], [-1.538, 0.888, -0.317], [-3.077, 3.553, -0.317], [-6.153, -1.776, -0.317], [-7.692, 0.888, -0.317], [-1.538, 6.217, -0.317], [-4.615, 6.217, -0.317], [-4.615, 0.888, -0.317], [-6.153, 3.553, -0.317], [-6.153, 0.0, 0.314], [-7.692, 2.664, 0.314], [-3.077, 0.0, 0.314], [-4.615, 2.664, 0.314], [-6.153, 5.329, 0.314], [0.0, 0.0, 0.314], [-1.538, 2.664, 0.314], [-3.077, 5.329, 0.314], [-6.153, 0.0, 2.206], [-7.692, 2.664, 2.206], [-3.077, 0.0, 2.206], [-4.615, 2.664, 2.206], [-6.153, 5.329, 2.206], [0.0, 0.0, 2.206], [-1.538, 2.664, 2.206], [-3.077, 5.329, 2.206], [-1.538, 0.888, 2.831], [-3.077, 3.553, 2.831], [-6.153, -1.776, 2.831], [-7.692, 0.888, 2.831], [-1.538, 6.217, 2.831], [-4.615, 6.217, 2.831], [-4.615, 0.888, 2.831], [-6.153, 3.553, 2.831], [-1.534, 0.892, 4.721], [-3.08, 3.552, 4.727], [-6.147, -1.773, 4.73], [-7.694, 0.89, 4.711], [-1.539, 6.222, 4.726], [-4.62, 6.221, 4.727], [-4.614, 0.883, 4.73], [-6.154, 3.548, 4.721], [-7.686, -0.878, 5.339], [-1.538, 4.441, 5.337], [-4.614, -0.888, 5.372], [-6.159, 1.768, 5.339], [-7.684, 4.441, 5.345], [-3.082, 7.111, 5.342], [-3.072, 1.77, 5.346], [-4.622, 4.444, 5.342], [-1.538, 4.442, 7.226], [-7.682, -0.866, 7.229], [-6.166, 1.759, 7.228], [-3.082, 7.116, 7.238], [-4.626, 4.443, 7.238], [-7.678, 4.442, 7.244], [-3.07, 1.766, 7.245], [-4.612, -0.888, 7.302], [-7.684, -2.641, 7.808], [-4.63, 2.648, 7.81], [-3.074, 5.329, 7.833], [-7.693, 2.658, 7.86], [-1.532, 2.671, 7.861], [-3.072, 0.003, 7.911], [-6.152, 5.327, 7.912], [-6.155, 0.003, 7.914], [-7.678, -2.619, 9.66], [-4.647, 2.63, 9.662], [-3.071, 5.327, 9.717], [-1.535, 2.673, 9.765], [-7.697, 2.659, 9.764], [-6.147, -0.003, 9.864], [-3.058, -0.003, 9.896], [-6.141, 5.314, 9.897], [-4.556, 4.374, 10.326], [-2.989, 7.09, 10.327], [-7.764, 4.431, 10.358], [-3.104, 1.843, 10.359], [-1.557, 4.451, 10.423], [-7.709, -0.898, 10.43], [-6.154, 1.798, 10.432], [-4.612, -0.887, 10.582], [-3.775, 3.421, 12.348], [-1.773, 6.897, 12.352], [-6.465, 5.047, 12.954], [-2.984, 0.416, 12.957], [-7.589, -1.38, 12.943], [-5.671, 1.948, 12.949], [-0.993, 4.128, 13.263], [-3.601, 5.637, 13.435], [-6.921, 2.875, 15.088], [-1.337, 1.894, 15.094], [-5.986, -0.095, 15.082], [-4.955, 6.415, 15.186], [-3.94, 3.411, 15.214], [-1.845, 7.04, 15.216], [-6.574, 4.975, 17.101], [-2.979, 0.544, 17.101], [-0.923, 4.089, 17.045], [-7.642, -1.473, 17.089], [-5.617, 2.031, 17.089], [-3.56, 5.612, 17.135], [-1.313, 1.959, 19.042], [-6.967, 2.823, 19.042], [-4.911, 6.388, 19.06], [-3.948, 3.452, 19.043], [-1.886, 7.024, 19.042], [-5.991, -0.093, 19.043], [-6.581, 4.962, 20.998], [-2.972, 0.556, 20.998], [-0.934, 4.094, 20.994], [-7.657, -1.485, 20.982], [-5.617, 2.05, 20.982], [-3.564, 5.613, 20.997], [-1.296, 1.981, 22.979], [-6.979, 2.796, 22.981], [-4.916, 6.391, 22.935], [-3.948, 3.463, 22.943], [-1.897, 7.016, 22.945], [-6.0, -0.088, 22.97]]}, "structure_relaxed_in_r2scan": {"lattice_angstrom": [[-1.538, 7.993, 0.0], [-7.692, -2.664, 0.0], [-1.439, -0.94, 39.459]], "species": ["Si", "Si", "Er", "Er", "Si", "Er", "Si", "Er", "Er", "Er", "Si", "Si", "Si", "Si", "C", "C", "C", "C", "C", "C", "C", "C", "Si", "Si", "Si", "Si", "Si", "Si", "Si", "Si", "C", "C", "C", "C", "C", "C", "C", "C", "Si", "Si", "Si", "Si", "Si", "Si", "Si", "Si", "C", "C", "C", "C", "C", "C", "C", "C", "Si", "Si", "Si", "Si", "Si", "Si", "Si", "Si", "C", "C", "C", "C", "C", "C", "C", "C", "Si", "Si", "Si", "Si", "Si", "Si", "Si", "Si", "C", "C", "C", "C", "C", "C", "C", "C", "Si", "Si", "Si", "Si", "Si", "Si", "Si", "Si", "C", "C", "C", "C", "C", "C", "C", "C", "Si", "Si", "Si", "Si", "Si", "Si", "Si", "Si", "C", "C", "C", "C", "C", "C", "C", "C", "Si", "Si", "Si", "Si", "Si", "Si", "Si", "Si", "C", "C", "C", "C", "C", "C", "C", "C", "Si", "Si", "Si", "Si", "Si", "Si", "Si", "Si", "C", "C", "C", "C", "C", "C", "C", "C", "Si", "Si", "Si", "Si", "Si", "Si", "Si", "Si", "Si", "Si", "Er", "Er", "Si", "Si", "Er", "Si", "Si", "Si", "Er", "Si", "Er", "Er", "Er", "Er", "Er", "Si", "Si", "Si", "Si", "Si", "Si", "Er", "Er", "Er", "Er", "Er", "Er", "Si", "Si", "Si", "Si", "Si", "Si", "Er", "Er", "Er"], "cartesian_positions_angstrom": [[-6.235, -0.588, -14.744], [-4.15, 3.023, -14.744], [-5.228, 5.836, -14.803], [-1.517, 1.603, -14.803], [-2.058, 6.514, -14.822], [-7.145, 2.346, -14.631], [-3.505, 7.349, -13.2], [-4.551, 0.848, -12.77], [-8.356, 5.28, -12.473], [-2.603, 4.59, -12.476], [-5.928, 3.665, -12.384], [-7.679, 0.636, -12.383], [-1.675, 1.426, -12.089], [-5.152, 6.064, -12.088], [-1.526, 6.209, -10.496], [-6.113, 3.548, -10.436], [-7.669, 0.853, -10.436], [-4.587, 0.871, -10.382], [-3.055, 3.557, -10.362], [-6.148, -1.799, -10.363], [-1.528, 0.922, -10.315], [-4.64, 6.189, -10.315], [-6.107, 1.748, -9.832], [-3.05, 7.088, -9.823], [-7.689, 4.41, -9.778], [-1.511, 4.452, -9.778], [-3.111, 1.797, -9.745], [-4.652, -0.87, -9.744], [-4.582, 4.402, -9.737], [-7.643, -0.899, -9.738], [-3.071, 7.101, -7.906], [-6.155, 1.776, -7.903], [-7.683, 4.424, -7.879], [-1.52, 4.44, -7.879], [-4.614, -0.891, -7.851], [-3.074, 1.776, -7.851], [-7.683, -0.885, -7.854], [-4.614, 4.43, -7.854], [-3.071, -0.004, -7.249], [-1.535, 7.986, -7.255], [-3.069, 5.328, -7.255], [-7.679, 2.656, -7.246], [-6.146, 0.005, -7.239], [-6.151, 5.327, -7.242], [-4.616, 2.654, -7.239], [-1.536, 2.662, -7.242], [-6.15, 0.004, -5.342], [-7.687, 2.662, -5.346], [-3.07, -0.005, -5.346], [-4.617, 2.659, -5.342], [-6.154, 5.326, -5.343], [0.003, -0.004, -5.352], [-1.536, 2.666, -5.343], [-3.072, 5.327, -5.352], [-7.689, -0.888, -4.727], [-1.535, 4.44, -4.725], [-4.611, -0.889, -4.726], [-6.153, 1.775, -4.719], [-7.69, 4.438, -4.725], [-3.073, 7.103, -4.726], [-3.074, 1.773, -4.726], [-4.614, 4.438, -4.727], [-7.692, -0.888, -2.831], [-1.538, 4.441, -2.831], [-4.615, -0.888, -2.831], [-6.153, 1.776, -2.831], [-7.692, 4.441, -2.831], [-3.077, 7.105, -2.831], [-3.077, 1.776, -2.831], [-4.615, 4.441, -2.831], [-1.538, 0.888, -2.204], [-3.077, 3.553, -2.204], [-6.153, -1.776, -2.204], [-7.692, 0.888, -2.204], [-1.538, 6.217, -2.204], [-4.615, 6.217, -2.204], [-4.615, 0.888, -2.204], [-6.153, 3.553, -2.204], [-1.538, 0.888, -0.317], [-3.077, 3.553, -0.317], [-6.153, -1.776, -0.317], [-7.692, 0.888, -0.317], [-1.538, 6.217, -0.317], [-4.615, 6.217, -0.317], [-4.615, 0.888, -0.317], [-6.153, 3.553, -0.317], [-6.153, 0.0, 0.314], [-7.692, 2.664, 0.314], [-3.077, 0.0, 0.314], [-4.615, 2.664, 0.314], [-6.153, 5.329, 0.314], [0.0, 0.0, 0.314], [-1.538, 2.664, 0.314], [-3.077, 5.329, 0.314], [-6.153, 0.0, 2.206], [-7.692, 2.664, 2.206], [-3.077, 0.0, 2.206], [-4.615, 2.664, 2.206], [-6.153, 5.329, 2.206], [0.0, 0.0, 2.206], [-1.538, 2.664, 2.206], [-3.077, 5.329, 2.206], [-1.538, 0.888, 2.831], [-3.077, 3.553, 2.831], [-6.153, -1.776, 2.831], [-7.692, 0.888, 2.831], [-1.538, 6.217, 2.831], [-4.615, 6.217, 2.831], [-4.615, 0.888, 2.831], [-6.153, 3.553, 2.831], [-1.535, 0.891, 4.724], [-3.081, 3.552, 4.73], [-6.148, -1.773, 4.733], [-7.696, 0.891, 4.713], [-1.54, 6.222, 4.73], [-4.62, 6.22, 4.731], [-4.615, 0.883, 4.733], [-6.154, 3.549, 4.724], [-7.687, -0.877, 5.343], [-1.539, 4.442, 5.344], [-4.615, -0.888, 5.377], [-6.161, 1.767, 5.343], [-7.685, 4.442, 5.352], [-3.083, 7.111, 5.349], [-3.074, 1.77, 5.352], [-4.623, 4.444, 5.349], [-1.538, 4.441, 7.233], [-7.685, -0.867, 7.23], [-6.168, 1.76, 7.23], [-3.082, 7.112, 7.243], [-4.624, 4.443, 7.243], [-7.682, 4.444, 7.252], [-3.075, 1.767, 7.251], [-4.614, -0.888, 7.312], [-7.69, -2.639, 7.825], [-4.636, 2.651, 7.825], [-3.074, 5.328, 7.852], [-7.693, 2.66, 7.87], [-1.536, 2.668, 7.87], [-3.069, 0.0, 7.926], [-6.15, 5.324, 7.926], [-6.159, 0.004, 7.926], [-7.686, -2.613, 9.676], [-4.656, 2.635, 9.676], [-3.07, 5.326, 9.727], [-1.54, 2.669, 9.768], [-7.697, 2.665, 9.768], [-6.163, 0.006, 9.88], [-3.057, -0.001, 9.912], [-6.142, 5.313, 9.913], [-4.55, 4.375, 10.36], [-2.987, 7.083, 10.36], [-7.768, 4.433, 10.375], [-3.107, 1.848, 10.376], [-1.551, 4.449, 10.454], [-7.722, -0.894, 10.438], [-6.163, 1.807, 10.438], [-4.626, -0.881, 10.621], [-3.713, 3.359, 12.371], [-1.687, 6.868, 12.372], [-6.441, 5.054, 12.942], [-2.981, 0.39, 12.943], [-7.592, -1.432, 12.974], [-5.632, 1.965, 12.974], [-1.002, 4.133, 13.283], [-3.626, 5.648, 13.395], [-6.896, 2.885, 15.026], [-1.33, 1.868, 15.026], [-5.981, -0.098, 15.046], [-4.978, 6.428, 15.161], [-3.946, 3.444, 15.161], [-1.877, 7.027, 15.161], [-6.548, 4.967, 17.037], [-2.959, 0.525, 17.037], [-0.913, 4.082, 16.922], [-7.607, -1.491, 17.02], [-5.587, 2.007, 17.02], [-3.541, 5.599, 17.076], [-1.333, 1.981, 18.919], [-6.995, 2.831, 18.919], [-4.902, 6.384, 18.963], [-3.953, 3.458, 18.944], [-1.893, 7.026, 18.944], [-6.007, -0.082, 18.946], [-6.568, 4.954, 20.857], [-2.958, 0.55, 20.857], [-0.912, 4.081, 20.862], [-7.622, -1.502, 20.843], [-5.584, 2.026, 20.843], [-3.568, 5.614, 20.856], [-1.311, 2.001, 22.787], [-7.002, 2.803, 22.786], [-4.929, 6.4, 22.756], [-3.985, 3.469, 22.774], [-1.919, 7.048, 22.774], [-5.998, -0.088, 22.819]]}}], "notes_on_the_results": {"notes": ["the search could add or remove atoms at the chemical potentials given, as if from a reservoir, and the interface energy includes what that gained; had the two crystals been their only source, with pure elements left over, the same cells would give 2.20 J/m², or less if those elements reacted in turn"]}, "run_times": ["structure search with the learned potential PET-MAD, 4 runs (124 to 196 atoms): 603 to 863 s each on 16 vCPUs (AMD EPYC, Intel Xeon).", "r²SCAN relaxation in our DFT code (196 atoms): 188 s on 16 vCPUs (Intel Xeon).", "r²SCAN single point in our DFT code (196 atoms): 872 s on 16 vCPUs (Intel Xeon)."]}